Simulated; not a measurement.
{"formula": "TlNiS", "space_group": "P2_1/c", "property": "electric field gradients and quadrupole couplings", "method": {"name": "r²SCAN+rVV10", "program": "our DFT code", "known_error": "In our tests on 74 crystals, 83 quadrupole couplings of various elements lay typically 10% from the measured ones, and within 25% four times in five, though small ones can be far off."}, "notes": ["The gradients are for atoms at rest. Vzz is the tensor's principal value of largest size. A coupling is the size of eQVzz/h, for the isotope's tabulated quadrupole moment Q (Stone, IAEA, INDC(NDS)-0833, 2021).", "Spin–orbit coupling is left out, which can move the gradients at and beside Tl. In our tests it moved some heavy elements' by next to nothing, and Bi's in Bi₂Se₃ by over half.", "The gradient at Ni is less sure than the known error says. In our repeats of gradients over 0.3 × 10²¹ V/m² that passed our other checks, our DFT code's and VASP's sizes differed by over a quarter at 17 of 48 sites of Ni and 12 of 44 of Ir, against 4% of all others.", "We haven't compared a gradient at Tl with measurement, so the known error doesn't cover it."], "caution": "Some of these results are doubtful; see the notes after them.", "values": {"sites": {"Tl": {"Vzz_1e21_V_per_m2": -24.7, "asymmetry": 0.46}, "Ni": {"Vzz_1e21_V_per_m2": -1.8, "asymmetry": 0.68, "isotope": "61Ni", "quadrupole_coupling_size_MHz": 7.06, "highest_NQR_line_MHz": 3.79}, "S": {"Vzz_1e21_V_per_m2": -5.03, "asymmetry": 0.71, "Vzz_axis": "at 71° to its shortest bond (to Ni)", "isotope": "33S", "quadrupole_coupling_size_MHz": 8.44, "highest_NQR_line_MHz": 4.56}}}, "structure": {"cell": {"a": 6.108, "b": 6.221, "c": 7.49, "beta": 119.95}, "sites": [["Tl", "4e", 0.1428, 0.0935, 0.3634], ["Ni", "4e", 0.4605, 0.6475, 0.3868], ["S", "4e", 0.3649, 0.6485, 0.6292]], "relaxed_in": "r²SCAN+rVV10", "starting_structure": "a calculated one from the Alexandria database"}, "ground_state": {"method": "r²SCAN+rVV10", "program": "our DFT code", "energy_above_hull_meV_per_atom": 52, "magnetic_order": "none"}, "notes_on_the_results": {"notes": ["By Löwdin's projections, S's p orbital along the axis of Vzz holds 1.62 electrons, and the two across it 1.50 each on average. These counts move charge from anions to cations, so they compare only between sites with like neighbours, and to about 0.03 electron. In our tests an imbalance of under 0.2 electron followed the gradient poorly.", "At Tl and Ni, a coarser mesh of k-points may change the gradient by up to a quarter, or by 0.04 × 10²¹ V/m² where it is small.", "The remaining notes are on the crystal's structure and ground state.", "The crystal's strongest bonds, judged by their lengths, formed layers before its relaxation, and now form a three-dimensional network.", "The ground state's bands, in r²SCAN+rVV10, touch or overlap only slightly, and that functional can close a real gap."]}, "run_times": {"this_property": ["Our DFT code, r²SCAN+rVV10 single point with electric field gradients, 2 runs (12 atoms): 14 s (336 k-points) and 22 s (720 k-points) on 16 vCPUs.", "Our DFT code, r²SCAN+rVV10 single point (12 atoms, 336 k-points): 19 s on 16 vCPUs (Intel Xeon).", "Together these used 15 vCPU-minutes."]}}